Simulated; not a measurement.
{"formula": "C3H11NO7P2Zn", "space_group": "P-1", "property": "Bader charges", "method": {"name": "r²SCAN+rVV10, with Bader's analysis of the density", "program": "our DFT code", "known_error": "In our tests on over 100 crystals, our DFT code's and VASP's mean charges of an element differed by 0.01 e in the median, and by about 0.3 e at most, in perchlorates, where our DFT code's match a calculation with all the electrons."}, "notes": ["Sites are numbered by element in the order of the structure's list, and are given only where an element's atoms differ by 0.05 e or more.", "A Bader charge is not an oxidation state: in a salt it's usually smaller, and in an alloy it also counts how the atoms share the space.", "Our own script averages the atoms' charges, and gives any maximum of the density on a bond between two like atoms of a non-metal or metalloid to those atoms.", "The remaining notes are on the crystal's structure and ground state.", "The gap in r²SCAN+rVV10 is typically 20 to 30% too narrow, by our tests."], "structure": {"cell": {"a": 7.507, "b": 7.834, "c": 8.453, "alpha": 89.98, "beta": 64.74, "gamma": 82.3}, "sites": [["N", "2i", 0.1002, 0.2541, 0.2802], ["H", "2i", -0.0011, 0.3447, 0.0952], ["H", "2i", 0.0132, 0.0544, 0.1741], ["H", "2i", 0.0765, 0.2957, 0.4065], ["H", "2i", 0.1125, -0.0109, 0.3265], ["H", "2i", 0.1328, 0.8929, 0.5965], ["H", "2i", 0.1762, 0.6129, 0.6835], ["H", "2i", 0.2552, 0.7265, -0.0101], ["H", "2i", 0.3005, 0.627, 0.3381], ["H", "2i", 0.3364, 0.1416, 0.0468], ["H", "2i", 0.361, 0.3505, 0.1063], ["H", "2i", 0.4566, 0.4735, 0.3471], ["Zn", "2i", 0.4182, 0.2301, 0.6373], ["C", "2i", 0.0205, 0.6125, 0.7751], ["C", "2i", 0.0169, 0.0882, 0.2974], ["C", "2i", 0.3172, 0.2269, 0.1569], ["P", "2i", 0.0318, 0.609, 0.221], ["P", "2i", 0.4858, 0.1386, 0.2512], ["O", "2i", 0.0664, 0.6517, 0.3787], ["O", "2i", 0.142, 0.2797, 0.7936], ["O", "2i", 0.2231, 0.6084, 0.0476], ["O", "2i", 0.3102, 0.8783, 0.9002], ["O", "2i", 0.4257, 0.9688, 0.3311], ["O", "2i", 0.4417, 0.5954, 0.318], ["O", "2i", 0.4536, 0.273, 0.3984]], "relaxed_in": "r²SCAN+rVV10", "starting_structure": "a measured one from the Crystallography Open Database"}, "values": {"mean_charges_e": {"N": -1.08, "H": 0.29, "Zn": 1.41, "C": -0.17, "P": 3.69, "O": -1.48}, "charges_of_unlike_sites_e": {"H1": 0.13, "H2": 0.11, "H3": 0.53, "H4": 0.1, "H5": 0.07, "H6": 0.08, "H7": 0.67, "H8": 0.65, "H9": 0.11, "H10": 0.12, "H11": 0.65, "C1": -0.37, "C2": 0.23, "C3": -0.38, "O1": -1.53, "O2": -1.51, "O3": -1.5, "O4": -1.52, "O5": -1.52, "O6": -1.29, "O7": -1.52}, "mean_basin_volumes_Å3": {"N": 8.7, "H": 4.1, "Zn": 11.1, "C": 9.6, "P": 3.4, "O": 17.3}}, "ground_state": {"method": "r²SCAN+rVV10", "program": "our DFT code", "energy_above_hull_meV_per_atom": 112, "magnetic_order": "none"}, "run_times": {"this_property": ["Our DFT code, r²SCAN+rVV10 single point with Bader charges (50 atoms, 100 k-points): 39 s on 16 vCPUs (AMD EPYC)."]}}